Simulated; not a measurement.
{"formula": "Li3LaU2Se6", "space_group": "C2/m", "property": "Bader charges", "method": {"name": "r²SCAN, with Bader's analysis of the density", "program": "our DFT code", "known_error": "In our tests on over 100 crystals, our DFT code's and VASP's mean charges of an element differed by 0.01 e in the median, and by about 0.3 e at most, in perchlorates, where our DFT code's match a calculation with all the electrons."}, "notes": ["A Bader charge is not an oxidation state: in a salt it's usually smaller, and in an alloy it also counts how the atoms share the space.", "Our own script averages the atoms' charges, and gives any maximum of the density on a bond between two like atoms of a non-metal or metalloid to those atoms.", "The values leave out spin–orbit coupling.", "The remaining notes are on the crystal's structure and ground state.", "A partly filled 5f shell has several states in r²SCAN, and a calculation can end in one that is up to 0.1 eV per atom above the lowest, with another gap and another ranking of the magnetic orders.", "The ground state's moments on uranium are the spins alone, without the orbital moments that spin–orbit coupling brings. The real moments on uranium, and their order, may be quite different, or they may vanish.", "r²SCAN puts the filled 5f levels of uranium too high and the empty ones too low, so the real gap may be much wider than r²SCAN's.", "r²SCAN can choose the wrong magnetic order, or give one to a crystal that really has none."], "caution": "The crystal's structure or ground state is in some doubt; see the notes after the results.", "values": {"mean_charges_e": {"Li": 0.91, "La": 1.79, "U": 1.83, "Se": -1.36}, "mean_basin_volumes_Å3": {"Li": 4.3, "La": 21.9, "U": 22.4, "Se": 37.1}}, "structure": {"cell": {"a": 7.304, "b": 12.654, "c": 6.971, "beta": 110.39}, "sites": [["Li", "2a", 0, 0, 0], ["Li", "4g", 0, 0.3297, 0], ["La", "2d", 0, 0.5, 0.5], ["U", "4h", 0, 0.1663, 0.5], ["Se", "4i", 0.2469, 0, 0.7602], ["Se", "8j", 0.2444, 0.1699, 0.2418]], "relaxed_in": "r²SCAN", "starting_structure": "a calculated one from the Alexandria database"}, "ground_state": {"method": "r²SCAN", "program": "our DFT code", "energy_above_hull_meV_per_atom": 29, "magnetic_order": "ferromagnetic", "kind_of_order_is_decided_in_this_method": false}, "notes_on_the_results": {"notes": ["The remaining notes are on the crystal's structure and ground state.", "The magnetic order is undecided, since an order that lay near or below parallel spins in rougher runs has no final run on this structure.", "A distortion to a lower symmetry shifts atoms by up to 0.01 Å, which is averaged out in the structure that is given."]}, "run_times": {"this_property": ["Our DFT code, r²SCAN single point with Bader charges, with its SCF unconverged (24 atoms, 144 k-points, spin-polarised): 8.8 min on 16 vCPUs (AMD EPYC).", "Our DFT code, r²SCAN single point with Bader charges (24 atoms, 144 k-points, spin-polarised): 41 min on 32 vCPUs (Intel Xeon).", "Together these used 24 vCPU-hours."]}}